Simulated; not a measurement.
{"material": "amorphous SiO₂/largely crystalline HfO₂ with an oxide layer of 75% Sr and 25% Ti", "family": "dipole layers between amorphous silica and largely crystalline hafnia", "design": {"dopant": "Ti", "codopant": "Sr", "share": 75}, "added_cations_1e14_per_cm2": {"Sr": 5.44, "Ti": 1.81}, "method": "Learned potentials made this structure. NEP89 quenched the two films, and PET-MAD relaxed them, and then, with every mass set to 25 u, melted the middle of the stack at 5000 K, held it at 3200 K for 4.5 ps, cooled it to 1400 K in 9 ps and then to 100 K, and relaxed it. r²SCAN at 500 eV (PAW, Γ point, dipole correction) then relaxed it for up to 12 steps, towards 0.12 eV/Å. Atoms tagged 0 stayed where the potentials put them, and those tagged 2 moved as one body. The undoped stacks' and crystalline oxides' values were calculated beforehand in the DFT code, with the same PAW files. A threshold shift is the vacuum step of a blank, which is the same stack with a layer of HfO₂, less this stack's.", "check_against_measurements": "This method missed its check: for six elements, differences between mean shifts were 0.32 V off, where 0.25 was allowed and predicting no change gives 0.44. That supports a large change's direction, and not its size. The other quantities are unchecked. Measured with Sr alone, in other stacks: the most negative of five caps of unknown dose (Kirsch et al., Applied Physics Letters, 2008), whose shifts were 0.25 to 0.6 V in size (Sivasubramani et al., VLSI Symposium 2007). Measured with Ti alone, in other stacks: about +0.25 V for 1 nm of its oxide (Maeng et al., Applied Physics Letters 96, 082905, 2010).", "limits": "There is no silicon channel, gate metal or fixed charge, and the layer was put at the interface by hand. The potentials have no explicit long-range electrostatics. PET-MAD's energies favour large dipoles more than r²SCAN's do, so it probably exaggerates differences between layers. The slab's free faces can set its gap. The melt's height is fixed by an assumed volume for each oxide, which the added thickness mostly repeats.", "note": "This is one small glass. Its step scatters from glass to glass by 0.6 to 1.2 V, depending on the layer, so only the mean of many is a prediction. A state's shares are as the DFT code divides it among the atoms, and another division would give other shares.", "zero_of_the_shifts": "The blank only adds HfO₂ to HfO₂, which should shift nothing, yet its vacuum step lies 0.26 ± 0.05 V from that of the stack with no layer, for an unknown cause. So the zero of these shifts is unsure by about that much, and those from the blank were mostly more negative than the measured ones.", "threshold_shift_of_all_cells_V": {"mean": -0.927, "standard_error": 0.08, "cells": 128, "mean_from_the_stack_with_no_layer": -0.662}, "r2SCAN": {"vacuum_step_hafnia_less_silica_eV": -0.481, "slab_gap_eV": 3.723, "highest_filled_state_shares": {"O": 0.94, "Si": 0.0, "Hf": 0.04, "Ti": 0.0, "Sr": 0.02}, "lowest_empty_state_shares": {"O": 0.21, "Si": 0.01, "Hf": 0.01, "Ti": 0.76, "Sr": 0.01}, "threshold_shift_V": -0.947, "largest_force_left_eV_per_angstrom": 0.092, "dopants": {"Sr": {"effective_coordination_number": 5.23, "oxygen_bond_angstrom": 2.529, "share_of_its_oxygens_on_Si": 0.59, "share_of_its_oxygens_on_Hf": 0.33}, "Ti": {"effective_coordination_number": 3.73, "oxygen_bond_angstrom": 1.815, "share_of_its_oxygens_on_Si": 0.43, "share_of_its_oxygens_on_Hf": 0.29}}, "Si_O_Si_bridges": 44, "oxygens_on_one_Si": 9, "O_O_bonds": 0}, "structure_from_the_learned_potentials": {"cell_angstrom": [10.5, 10.5, 29.0], "elements": "O Si Si Si O O O Si O O O Si Si O Si O Si Si Si O Si O O Si O O O Si Si O O O O O Si O O Si O O Si O O O O Si O O Si O O O O Si O Si O O O Si Si O O Si O O O O O O O O O O O O O O O Hf O O O Hf O O O Hf O O Hf O Hf O O O O Hf O O O Hf O O Hf O O Hf Hf Hf O O O Hf O Hf O O O O O Hf Hf Hf Hf O O O Hf Hf O O Hf O O O Hf Hf Hf O Hf O O O O Ti O O Sr O Sr Sr O O O O O Sr Sr Ti Sr O", "tags": "001111000001101110010001101001100011101001111100110101001111100011011110122121111112121212212111211222211221211221212212121221111222122211212221111111111111111111", "positions_angstrom": [[3.377, 3.662, 5.832], [4.443, 4.417, 6.816], [7.246, 6.68, 8.939], [3.484, 0.858, 12.148], [1.822, 8.878, 14.741], [2.895, 6.721, 11.082], [4.053, 10.207, 8.281], [3.452, 9.07, 7.278], [10.32, 10.194, 5.646], [0.429, 7.787, 6.929], [9.6, 4.135, 7.144], [2.662, 8.924, 13.361], [4.931, 0.233, 9.558], [0.727, 4.237, 5.188], [3.971, 3.431, 13.562], [4.177, 10.473, 10.96], [1.396, 7.448, 11.238], [1.226, 7.245, 8.278], [0.24, 4.218, 8.262], [3.386, 4.863, 12.986], [5.361, 7.169, 6.76], [0.87, 9.965, 8.101], [9.397, 2.346, 5.155], [0.509, 9.835, 15.262], [0.547, 1.306, 10.022], [4.699, 8.564, 6.374], [7.127, 1.697, 13.896], [9.644, 3.925, 5.557], [10.428, 0.563, 8.776], [1.725, 8.894, 12.026], [9.058, 10.389, 9.364], [4.219, 6.012, 6.693], [7.773, 5.666, 7.788], [6.551, 6.678, 5.768], [1.134, 2.637, 10.848], [4.963, 4.176, 10.68], [0.022, 3.743, 9.791], [0.819, 9.331, 6.601], [5.493, 3.761, 14.19], [2.749, 7.837, 8.116], [1.814, 3.294, 6.035], [8.112, 7.948, 9.438], [1.997, 1.336, 11.857], [4.315, 2.221, 12.504], [3.018, 2.977, 14.732], [3.795, 6.297, 12.349], [6.019, 4.172, 6.424], [0.948, 5.666, 8.374], [7.914, 9.469, 10.034], [6.433, 10.075, 9.654], [9.992, 1.498, 7.522], [0.274, 3.035, 12.183], [1.41, 1.772, 5.625], [4.093, 3.218, 9.721], [2.364, 9.515, 6.15], [7.235, 5.285, 6.278], [0.453, 6.617, 12.164], [4.933, 1.852, 9.462], [0.8, 7.787, 9.763], [7.042, 3.315, 13.759], [6.147, 5.0, 11.326], [4.112, 3.984, 8.341], [5.928, 7.349, 8.288], [10.37, 1.303, 5.941], [7.152, 5.699, 10.256], [8.161, 4.1, 14.576], [1.483, 3.366, 7.633], [8.24, 9.429, 11.642], [3.534, 10.272, 13.37], [7.079, 3.977, 12.195], [2.582, 3.182, 10.278], [8.346, 4.826, 5.162], [7.05, 6.751, 18.13], [3.364, 5.293, 22.028], [10.363, 0.042, 22.024], [10.285, 6.618, 18.242], [6.863, 7.82, 21.837], [5.051, 1.394, 20.131], [5.114, 3.951, 19.957], [3.348, 8.085, 19.68], [6.908, 4.261, 18.148], [1.643, 1.361, 20.131], [3.43, 4.188, 18.188], [10.364, 3.819, 23.413], [3.332, 1.502, 18.097], [8.612, 2.525, 23.784], [5.041, 5.607, 16.433], [1.614, 1.156, 22.307], [9.802, 9.164, 14.31], [5.113, 7.778, 23.793], [3.364, 3.818, 23.41], [8.162, 6.832, 13.308], [5.115, 1.155, 22.307], [8.603, 3.95, 20.112], [1.607, 6.665, 20.199], [3.262, 6.711, 18.247], [3.362, 2.566, 21.824], [8.438, 0.334, 18.273], [8.862, 9.176, 19.443], [1.618, 4.965, 23.844], [3.364, 0.04, 22.021], [8.614, 6.411, 22.324], [1.613, 2.525, 23.778], [5.444, 0.541, 16.22], [1.528, 5.291, 18.316], [8.614, 10.222, 23.841], [10.364, 5.295, 22.032], [6.898, 8.107, 19.624], [10.363, 9.075, 23.42], [1.693, 0.178, 18.335], [3.41, 9.462, 18.06], [5.114, 2.524, 23.779], [10.356, 2.57, 21.826], [8.617, 5.333, 18.68], [5.114, 4.964, 23.843], [10.396, 7.892, 19.769], [10.355, 7.822, 21.838], [8.611, 7.779, 23.799], [0.62, 0.842, 14.744], [6.862, 2.568, 21.825], [6.966, 9.077, 14.451], [8.613, 1.158, 22.31], [6.824, 2.87, 19.754], [5.116, 6.407, 22.321], [6.865, 3.817, 23.412], [1.472, 9.182, 19.659], [5.108, 9.194, 19.91], [10.362, 1.258, 18.23], [5.104, 0.141, 18.417], [3.364, 9.073, 23.416], [6.866, 5.293, 22.029], [1.615, 10.22, 23.838], [10.333, 2.712, 19.686], [5.113, 10.22, 23.839], [1.611, 7.779, 23.791], [8.616, 4.966, 23.845], [5.109, 5.469, 18.436], [3.344, 2.817, 19.72], [6.864, 9.073, 23.419], [1.545, 3.863, 19.837], [1.614, 6.408, 22.321], [6.865, 0.04, 22.024], [3.362, 7.818, 21.836], [8.593, 6.697, 20.234], [8.329, 0.425, 16.245], [6.897, 0.307, 15.21], [3.565, 7.531, 13.438], [10.163, 4.067, 18.1], [4.669, 2.947, 16.451], [0.629, 9.647, 16.863], [7.066, 6.21, 15.456], [9.4, 5.009, 11.807], [6.797, 9.51, 18.125], [5.41, 6.219, 12.124], [6.769, 1.567, 18.239], [8.565, 1.412, 20.121], [1.539, 5.194, 16.378], [10.291, 0.542, 12.461], [0.614, 3.286, 15.123], [8.324, 8.529, 13.346], [3.063, 6.89, 15.867], [5.165, 6.729, 20.095]]}, "structure_after_r2SCAN": {"cell_angstrom": [10.5, 10.5, 29.0], "elements": "O Si Si Si O O O Si O O O Si Si O Si O Si Si Si O Si O O Si O O O Si Si O O O O O Si O O Si O O Si O O O O Si O O Si O O O O Si O Si O O O Si Si O O Si O O O O O O O O O O O O O O O Hf O O O Hf O O O Hf O O Hf O Hf O O O O Hf O O O Hf O O Hf O O Hf Hf Hf O O O Hf O Hf O O O O O Hf Hf Hf Hf O O O Hf Hf O O Hf O O O Hf Hf Hf O Hf O O O O Ti O O Sr O Sr Sr O O O O O Sr Sr Ti Sr O", "tags": "001111000001101110010001101001100011101001111100110101001111100011011110122121111112121212212111211222211221211221212212121221111222122211212221111111111111111111", "positions_angstrom": [[3.377, 3.662, 5.832], [4.443, 4.417, 6.816], [7.236, 6.67, 8.942], [3.446, 0.835, 12.149], [1.7, 8.8, 14.687], [2.906, 6.718, 11.061], [4.053, 10.207, 8.281], [3.452, 9.07, 7.278], [10.32, 10.194, 5.646], [0.429, 7.787, 6.929], [9.6, 4.135, 7.144], [2.612, 8.894, 13.363], [4.912, 0.237, 9.566], [0.727, 4.237, 5.188], [3.881, 3.41, 13.542], [4.159, 10.456, 10.966], [1.394, 7.411, 11.223], [1.226, 7.245, 8.278], [0.24, 4.218, 8.262], [3.327, 4.858, 12.98], [5.361, 7.169, 6.76], [0.87, 9.965, 8.101], [9.397, 2.346, 5.155], [0.328, 9.675, 15.173], [0.558, 1.299, 10.005], [4.699, 8.564, 6.374], [6.932, 1.587, 13.858], [9.644, 3.925, 5.557], [10.428, 0.563, 8.776], [1.695, 8.863, 12.009], [9.062, 10.387, 9.389], [4.219, 6.012, 6.693], [7.773, 5.666, 7.788], [6.551, 6.678, 5.768], [1.109, 2.616, 10.859], [4.911, 4.202, 10.68], [0.01, 3.731, 9.786], [0.819, 9.331, 6.601], [5.401, 3.722, 14.184], [2.749, 7.837, 8.116], [1.814, 3.294, 6.035], [8.109, 7.947, 9.401], [1.958, 1.313, 11.861], [4.266, 2.211, 12.476], [2.877, 2.918, 14.648], [3.77, 6.285, 12.351], [6.019, 4.172, 6.424], [0.948, 5.666, 8.374], [7.888, 9.459, 10.006], [6.421, 10.092, 9.626], [9.992, 1.498, 7.522], [0.208, 2.972, 12.178], [1.41, 1.772, 5.625], [4.06, 3.225, 9.728], [2.364, 9.515, 6.15], [7.235, 5.285, 6.278], [0.464, 6.545, 12.127], [4.898, 1.856, 9.477], [0.792, 7.787, 9.757], [6.927, 3.204, 13.736], [6.117, 4.982, 11.336], [4.112, 3.984, 8.341], [5.928, 7.349, 8.288], [10.37, 1.303, 5.941], [7.117, 5.698, 10.263], [8.055, 3.968, 14.561], [1.483, 3.366, 7.633], [8.158, 9.378, 11.613], [3.478, 10.249, 13.376], [7.01, 3.905, 12.179], [2.553, 3.18, 10.288], [8.346, 4.826, 5.162], [6.676, 6.462, 18.05], [2.966, 4.983, 21.955], [9.965, -0.268, 21.952], [9.886, 6.331, 18.17], [6.464, 7.511, 21.765], [4.662, 1.091, 20.059], [4.719, 3.656, 19.88], [2.959, 7.791, 19.613], [6.505, 3.957, 18.073], [1.271, 1.063, 20.058], [3.047, 3.891, 18.091], [9.966, 3.509, 23.341], [2.97, 1.21, 18.008], [8.214, 2.216, 23.712], [4.686, 5.389, 16.365], [1.215, 0.846, 22.234], [9.651, 9.018, 14.197], [4.714, 7.468, 23.72], [2.966, 3.508, 23.337], [8.049, 6.692, 13.249], [4.717, 0.845, 22.235], [8.214, 3.646, 20.028], [1.213, 6.356, 20.114], [2.874, 6.427, 18.172], [2.964, 2.257, 21.751], [8.048, 0.04, 18.226], [8.475, 8.874, 19.375], [1.219, 4.656, 23.771], [2.965, -0.27, 21.949], [8.215, 6.101, 22.252], [1.214, 2.215, 23.705], [5.148, 0.264, 16.096], [1.146, 5.013, 18.257], [8.216, 9.912, 23.768], [9.966, 4.985, 21.959], [6.519, 7.8, 19.555], [9.964, 8.765, 23.347], [1.333, -0.106, 18.278], [3.041, 9.164, 17.999], [4.715, 2.214, 23.707], [9.958, 2.261, 21.754], [8.229, 5.025, 18.598], [4.716, 4.655, 23.77], [10.001, 7.589, 19.705], [9.956, 7.512, 21.766], [8.212, 7.469, 23.727], [0.438, 0.688, 14.675], [6.464, 2.259, 21.752], [6.755, 8.901, 14.326], [8.215, 0.849, 22.237], [6.431, 2.572, 19.688], [4.717, 6.097, 22.248], [6.467, 3.508, 23.34], [1.077, 8.872, 19.563], [4.728, 8.895, 19.847], [9.979, 0.94, 18.189], [4.728, -0.169, 18.36], [2.965, 8.764, 23.344], [6.467, 4.984, 21.957], [1.216, 9.911, 23.766], [9.953, 2.416, 19.616], [4.714, 9.911, 23.766], [1.212, 7.469, 23.719], [8.217, 4.657, 23.772], [4.712, 5.187, 18.36], [2.961, 2.521, 19.641], [6.465, 8.763, 23.346], [1.168, 3.563, 19.765], [1.215, 6.098, 22.249], [6.466, -0.269, 21.952], [2.963, 7.509, 21.763], [8.198, 6.386, 20.157], [7.999, 0.171, 16.195], [6.615, 0.121, 15.109], [3.522, 7.508, 13.445], [9.798, 3.771, 18.039], [4.43, 2.657, 16.418], [0.335, 9.405, 16.753], [6.705, 6.054, 15.362], [9.359, 4.952, 11.851], [6.418, 9.212, 18.061], [5.389, 6.19, 12.166], [6.375, 1.276, 18.164], [8.159, 1.112, 20.049], [1.15, 4.999, 16.313], [10.23, 0.414, 12.366], [0.397, 3.121, 15.006], [8.155, 8.397, 13.283], [2.698, 6.644, 15.787], [4.776, 6.431, 20.016]]}, "run_times": ["melt and quench of 2 cells with the learned potential PET-MAD, 64 runs (162 atoms): 2,042 to 5,028 s each on 4 vCPUs (AMD EPYC, Intel Xeon).", "r²SCAN relaxation, 128 runs (162 atoms): 118 to 1,230 s each on 16 vCPUs (AMD EPYC, Intel Xeon).", "HSE06 single point, 4 runs (162 atoms): 370 to 527 s each on 16 vCPUs (AMD EPYC)."]}